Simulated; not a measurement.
{"formula": "Pd2RhSe6", "space_group": "C2/m", "property": "relaxed structure and formation energy", "method": {"name": "r²SCAN+rVV10", "program": "dft", "known_error": "On layered crystals in our tests, it missed measured formation enthalpies by 0.08 eV per atom and volumes by 1.9% on average. Its competing phases and elements may have used any of our builds. Put on one zero, their energies agreed within 0.13 meV per atom in nine of ten, but about one magnetic run in fifty ended in another state."}, "notes": ["The hull is built from a list of measured and predicted phases of these elements, in the same method. Most of those were relaxed by a learned potential and then loosely by DFT, which in a few left the potential's cell as it was.", "In our tests the cohesive energies of 22 transition metals missed by 0.4 eV per atom on average, and a compound carries its elements' errors in proportion.", "The states at the Fermi level are averaged over about 0.1 eV.", "A label such as Se1 counts that element's sites, in the structure's order.", "The formation energy is relative to fcc Pd (ferromagnetic in r²SCAN+rVV10, unlike the real metal; the moments lower that metal by about 10 meV per Pd atom), fcc Rh and trigonal Se.", "Our list of phases has no other structure of this formula, so none was compared."], "structure": {"cell": {"a": 10.807, "b": 3.756, "c": 11.11, "beta": 121.17}, "sites": [["Pd", "4i", 0.3321, 0, 0.6673], ["Rh", "2a", 0, 0, 0], ["Se", "4i", 0.0977, 0, 0.4358], ["Se", "4i", 0.234, 0, 0.2253], ["Se", "4i", 0.4351, 0, 0.1039]], "relaxed_in": "r²SCAN+rVV10", "before_relaxation": {"source": "a calculated one from the Alexandria database", "space_group": "C2/m", "cell": {"a": 10.899, "b": 3.85, "c": 10.8, "beta": 115.16}, "sites": [["Pd", "4i", 0.3333, 0, 0.6678], ["Rh", "2a", 0, 0, 0], ["Se", "4i", 0.1105, 0, 0.4542], ["Se", "4i", 0.2209, 0, 0.2081], ["Se", "4i", 0.4467, 0, 0.1188]]}}, "values": {"formation_energy_eV_per_atom": -0.334, "energy_above_hull_meV_per_atom": 59, "cohesive_energy_eV_per_atom": 3.77, "band_gap_eV": 0.0, "states_at_fermi_level_per_eV_per_atom": 0.25, "unenhanced_sommerfeld_coefficient_mJ_per_K2_per_mol_of_atoms": 0.6, "density_g_per_cm3": 6.8, "volume_Å3_per_atom": 21.44, "magnetic_order": "none", "dimensions_of_bonding": 2, "is_polar": false, "nearest_neighbours_Å": {"Rh–Se": 2.47, "Pd–Se": 2.48}, "neighbours": {"Pd": "6 Se (1 at 2.48, 3 at 2.51 and 2 at 2.52 Å) [PdSe₆ octahedron, angles 83 to 97°]", "Rh": "6 Se (2 at 2.47 and 4 at 2.49 Å) [RhSe₆ octahedron, angles 82 to 98°]", "Se1": "3 Pd at 2.51 Å", "Se2": "1 Rh at 2.47 Å and 2 Pd at 2.52 Å", "Se3": "1 Pd at 2.48 Å and 2 Rh at 2.49 Å"}, "shortest_distances_of_other_pairs_Å": {"Pd–Rh": 3.68, "Pd–Pd": 3.7, "Rh–Rh": 3.76}, "lowest_mixture_of_other_formulas": [{"formula": "PdSe2", "space_group": "P-3m1", "share_of_atoms": 0.444, "formation_energy_eV_per_atom": -0.323, "structure_is_by_analogy": true}, {"formula": "Rh3Se8", "space_group": "R-3", "share_of_atoms": 0.407, "formation_energy_eV_per_atom": -0.474, "structure_is_from": "the Materials Project"}, {"formula": "PdSe", "space_group": "P4_2/m", "share_of_atoms": 0.148, "formation_energy_eV_per_atom": -0.378, "structure_is_from": "the Materials Project"}], "energy_above_that_mixture_meV_per_atom": 59}, "notes_on_the_results": {"notes": ["DFT reaches this structure both by itself and after a learned potential has taken the relaxation's first steps. No distortion of lower symmetry was looked for, except any that an order of spins or orbitals brings, so the crystal may be unstable against one.", "Through its 6 Se, Pd shares edges with 4 Pd and 2 Rh. Through its 6 Se, Rh shares edges with 4 Pd and 2 Rh.", "The strongest bonds, judged by their lengths, form layers, and the shortest contact between those is Se–Se at 3.10 Å.", "The PdSe₂ in the mixture lies 9 meV per atom below a measured form, which is in space group Pbca (COD 1539273).", "No lower state came from starting with parallel spins."]}, "run_times": {"relaxation_and_ground_state": ["The learned potential PET-MAD, first guess at the structure, which DFT may not use (9 atoms): 14 s on 4 vCPUs (AMD EPYC).", "r²SCAN+rVV10 single point, 3 runs (9 atoms): from 14 s (200 k-points, light settings) to 17 s (48 k-points, spin-polarised) on 4 vCPUs (AMD EPYC), summing to 47 s.", "r²SCAN+rVV10 single point, 2 runs (9 atoms, 200 k-points, spin-polarised, light settings): 9 to 10 s each on 16 vCPUs (AMD EPYC).", "r²SCAN+rVV10 relaxation, 5 runs (9 atoms): from 11 s (100 k-points, 5 steps) to 24 s (200 k-points, 11 steps) on 16 vCPUs (AMD EPYC), summing to 84 s.", "r²SCAN+rVV10 single point with band energies (9 atoms, 288 k-points, bands at 296 k-points): 23 s on 16 vCPUs (AMD EPYC).", "Together these used 38 vCPU-minutes."]}}